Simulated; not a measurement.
{"formula": "LaIr2P", "space_group": "Cmcm", "property": "relaxed structure and formation energy", "method": {"name": "r²SCAN", "program": "our DFT code", "known_error": "On compounds other than oxides and halides in our tests, it missed measured formation enthalpies by 0.06 eV per atom and volumes by 1.6% on average. Its competing phases and elements may have used one too. Put on one zero, their energies agreed within 0.13 meV per atom in nine of ten, but about one magnetic run in fifty ended in another state."}, "notes": ["A learned potential took the relaxation's first steps, and DFT finished it. No distortion of lower symmetry was looked for, except any that an order of spins or orbitals brings, so the crystal may be unstable against one.", "The values with spin–orbit coupling rest on a further run, with no atom moved. All the others leave it out. In our tests on six compounds, our DFT code and VASP differed by 0.01 eV per atom on average in the coupling's effect on the formation energy.", "The hull is built from a list of measured and predicted phases of these elements, in the same method. Most of those were relaxed by a learned potential and then loosely by DFT, which in a few left the potential's cell as it was.", "In our tests the cohesive energies of 22 transition metals missed by 0.4 eV per atom on average, and a compound carries its elements' errors in proportion.", "The states at the Fermi level are averaged over about 0.1 eV.", "A label such as Ir1 counts that element's sites, in the structure's order.", "The formation energy is relative to double hcp La, fcc Ir and black P (measured enthalpies usually start from red P or else from white P, which lies higher)."], "values": {"formation_energy_eV_per_atom": -1.067, "energy_above_hull_meV_per_atom": 28, "cohesive_energy_eV_per_atom": 6.46, "band_gap_eV": 0.0, "states_at_fermi_level_per_eV_per_atom": 0.32, "unenhanced_sommerfeld_coefficient_mJ_per_K2_per_mol_of_atoms": 0.75, "density_g_per_cm3": 12.5, "volume_Å3_per_atom": 18.41, "magnetic_order": "none", "formation_energy_with_spin_orbit_eV_per_atom": -1.045, "band_gap_with_spin_orbit_eV": 0.0, "states_at_fermi_level_with_spin_orbit_per_eV_per_atom": 0.34, "dimensions_of_bonding": 3, "is_polar": false, "nearest_neighbours_Å": {"Ir–P": 2.32, "La–Ir": 3.02}, "neighbours": {"La": "10 Ir at 3.02 to 3.39 Å and 4 P at 3.17 Å [1 more P at 4.01 Å]", "Ir1": "1 P at 2.32 Å, 2 Ir at 2.63 Å and 6 La (4 at 3.02 and 2 at 3.36 Å)", "Ir2": "4 P (2 at 2.41 and 2 at 2.43 Å), 4 Ir at 2.86 Å and 4 La (2 at 3.34 and 2 at 3.39 Å) [IrP₄ tetrahedron, angles 108 to 114°]", "P": "5 Ir (1 at 2.32, 2 at 2.41 and 2 at 2.43 Å) and 4 La at 3.17 Å"}, "lowest_mixture_of_other_formulas": [{"formula": "LaIr3P", "space_group": "I4mm", "share_of_atoms": 0.625, "formation_energy_eV_per_atom": -0.843, "structure_is_by_analogy": true}, {"formula": "LaIrP", "space_group": "P2_13", "share_of_atoms": 0.375, "formation_energy_eV_per_atom": -1.361, "structure_is_from": "Alexandria"}], "energy_above_that_mixture_meV_per_atom": -30}, "structure": {"cell": {"a": 4.084, "b": 17.987, "c": 4.011}, "sites": [["La", "4c", 0, 0.1006, 0.25], ["Ir", "4c", 0, 0.4526, 0.25], ["Ir", "4c", 0, 0.7508, 0.25], ["P", "4c", 0, 0.3239, 0.25]], "relaxed_in": "r²SCAN", "before_relaxation": {"source": "a guess, made by putting other elements into another crystal's structure, and relaxing or resizing it with learned potentials", "space_group": "Cmcm", "cell": {"a": 4.08, "b": 17.942, "c": 4.037}, "sites": [["La", "4c", 0, 0.0986, 0.25], ["Ir", "4c", 0, 0.4518, 0.25], ["Ir", "4c", 0, 0.7512, 0.25], ["P", "4c", 0, 0.3243, 0.25]]}}, "notes_on_the_results": {"notes": ["Through its 4 P, La shares edges with 4 La and 4 Ir, and corners with 4 La (La–P–La 129°) and 12 Ir. Through its 1 P, Ir1 shares corners with 4 La and 4 Ir (Ir–P–Ir 123 to 124°). Through its 4 P, Ir2 shares edges with 4 La and 4 Ir, and corners with 8 La and 8 Ir (Ir–P–Ir 112 to 124°).", "The crystal lies 28 meV per atom above another structure of this formula, one from our own calculations in space group P6_222. That structure has a formation energy of −1.095 eV per atom and 18.8 Å³ per atom, and is listed with 12 atoms in its primitive cell. On its own mesh of k-points, that structure's gap is zero in r²SCAN.", "The relaxed crystal is itself among the listed phases, one built by analogy with a form of LaRh₂P.", "No lower state came from starting with parallel or opposed spins."]}, "run_times": {"relaxation_and_ground_state": ["The learned potential PET-MAD, first guess at the structure, which DFT may not use (8 atoms): 14 s on 4 vCPUs (AMD EPYC).", "Our DFT code, r²SCAN single point, 8 runs (8 atoms): from 10 s (280 k-points, light settings) to 27 s (280 k-points, spin-polarised, light settings) on 4 vCPUs (AMD EPYC), summing to 2.4 min.", "Our DFT code, r²SCAN single point, 4 runs (16 atoms, spin-polarised, light settings): from 13 s (140 k-points) to 16 s (120 k-points) on 16 vCPUs (AMD EPYC), summing to 58 s.", "Our DFT code, r²SCAN relaxation, 2 runs (8 atoms): 12 s (270 k-points, 6 steps) and 13 s (576 k-points, 5 steps) on 16 vCPUs (AMD EPYC).", "Our DFT code, r²SCAN single point with band energies (8 atoms, 320 k-points, bands at 270 k-points): 9 s on 16 vCPUs (AMD EPYC).", "Our DFT code, r²SCAN single point with density of states (8 atoms, 189 k-points, 1,512-point k-mesh for the density of states): 8 s on 16 vCPUs (AMD EPYC).", "Our DFT code, r²SCAN+SOC single point with density of states (8 atoms, 189 k-points, 1,512-point k-mesh for the density of states): 34 s on 16 vCPUs (AMD EPYC).", "Together these used 46 vCPU-minutes."]}}